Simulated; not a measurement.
{"conductor": "RhAl (CsCl type)", "grain_boundary": "asymmetric 52.2° boundary (3 -4 0)/(2 -11 10) (Σ75)", "guest": "Rh in place of Al", "series": ["Rh in place of Al at the asymmetric 52.2° boundary (3 -4 0)/(2 -11 10) (Σ75) of RhAl (CsCl type)", "1.5 guests per nm² at the asymmetric 52.2° boundary (3 -4 0)/(2 -11 10) (Σ75) of RhAl (CsCl type)"], "method_of_the_energies": "Plane-wave PAW DFT in our DFT code, at 0 K, without vibrations or spin–orbit coupling. The periodic cell has 314 atoms, and two boundaries about 16 Å apart, which an inversion makes alike. r²SCAN relaxed its atoms (to 0.015 eV/Å, on a coarser mesh, and without the program's test for saddles) and its third vector. The energies are single points on a mesh of 16 k-points in the whole zone, in a single layer along the normal, with a Gaussian smearing of 0.15 eV extrapolated to none, and with the search for lower electronic states on. Those in PBEsol and RPBE are on r²SCAN's structures, scaled evenly to each method's own bulk volume. The plane waves fade out smoothly around 450 eV in r²SCAN, 450 eV in PBEsol and 450 eV in RPBE. The segregation energy is the mean cost of moving a guest to the boundary from the perfect crystal, so a negative one favours the boundary. In the perfect crystal the guest is the same antisite, which needn't be the way in which the crystal takes up that excess. That cell is fixed, and has 144 sites and 70 k-points. Any of the host's formula units that are gained or lost count at the bulk's energy. The clean boundary has the same cutoffs and k-points.", "method_of_the_resistance": "Landauer transmission at zero bias between two semi-infinite perfect crystals, from plane-wave PAW DFT in our DFT code, in r²SCAN, PBEsol and LAK (the meta-GGA of Lebeda, Aschebrock and Kümmel), all on one structure. The junction's potential comes from a slab of 460 atoms, with about 15 Å or more of each crystal, k-points that span 38 Å or more, a Gaussian smearing of 0.1 eV and no search for lower electronic states. Each crystal's potential comes from a bulk run of its own. The plane waves fade out smoothly around 450 eV in r²SCAN, 360 eV in PBEsol and 570 eV in LAK. The conductance per area, G, is averaged over the electrons' energies at 300 K, with the atoms at rest, and is summed over 50 inequivalent k-points in r²SCAN, on a fixed mesh of 12×8. With G₁ and G₂ the perfect crystals' ballistic conductances, the specific resistance is 1/G − (1/G₁ + 1/G₂)/2, a formula that takes the arriving electrons' directions to be randomised. 1 fΩ m² is 10⁻¹⁵ Ω m². The junction is one boundary of the periodic cell, cut midway to the next on each side, and not relaxed again. The program's second, refined self-consistent run was left out.", "structure_found_by": "The clean boundary is the lowest that r²SCAN relaxed after a search on learned potentials. Each of its repeats was given 2 guests. 4 independent searches, and one more from their best, made 13,932 trials on the learned NEP89 and PET-MAD-XS, many with annealing, that varied the guests' places and the host's atoms. The learned PET-MAD ranked the best, and another learned potential annealed the lowest again. r²SCAN relaxed 20 candidates, and this is the lowest that ended soundly, as the relaxation's mesh ranked them. No larger repeat was tried, and the search kept the boundary to a layer about 10 Å thick. The host could rebuild, so the added resistance includes any change of the host's own form, and the segregation energy any gain that the clean boundary's search had missed. A guest here is one more Rh atom and one Al atom fewer, on no fixed site.", "tests": "For three lone O and C atoms at such boundaries in Ru and Cu, finer meshes at the boundary changed the segregation energy by at most 0.025 eV (2.5%). A finer sum over k-points, with 15 Å of each crystal in place of 11, changed the added resistance by at most 3% of itself. Thicker grains weren't tested with a guest. Without one, grains about 1.7 times as thick changed the resistance by 7% in MoSi2, by 4% in Cu and by under 2% in seven other conductors. On 15 ordered grain boundaries in 11 conductors, 25 Å of each crystal in the slab changed the resistance by at most 0.5%. As a second code, SIESTA with TBtrans repeated 21 of our smaller general boundaries and faults in PBEsol, on the same structures and by the same formula. Of those, 9 had guests, and all were drawn at random. Our DFT code's whole resistance differed from SIESTA's by a median 0.9%, and by at most 19%.", "lab_check": "We found no usable measurement of what a known amount of an impurity adds to a boundary's resistance. On elemental metals' clean boundaries this method missed its lab check, as in earlier studies, since real polycrystals resisted up to several times as much. These energies haven't been compared with measurements.", "geometry": {"chosen": "At random, from the boundaries with unlike planes on the two sides that fit a small periodic cell, are turned by over 15° and lie over 10° from a symmetric one, leaving out those near Σ3 to Σ11. It stands for a general boundary, but isn't a draw from a real film's.", "lower grain": {"plane": "(3 -4 0)", "along_x": "[0 0 -1]"}, "upper grain": {"plane": "(2 -11 10)", "along_x": "[-1 -2 -2]"}, "disorientation_deg": 52.2, "that_smallest_equivalent_rotation's_axis_from_the_boundary's_normal_deg": 90, "sigma": 75, "largest_strain_of_either_grain_in_the_plane_percent": 0.0, "r²SCAN_lattice_constants_A": [2.979, 2.979, 2.979]}, "doubts": ["The added resistance includes any change of the host's own form, which wasn't told apart from the guests' effect."], "guests_per_nm2": 1.5, "Rh_atoms_beyond_the_formula's_per_nm2": 3.0, "segregation_energy_eV": {"r²SCAN": -1.76, "PBEsol": -1.55, "RPBE": -1.52}, "resistance": {"r²SCAN": {"specific_resistance_fOhm_m2": 4.5, "conductance_per_fOhm_m2": 0.1451, "perfect_crystal's_ballistic_conductance_per_fOhm_m2": {"lower grain": 0.419, "upper grain": 0.417}, "percent_of_channels_reflected": {"lower grain": 65.3, "upper grain": 65.2}, "percent_that_must_reflect_for_want_of_a_channel_at_the_same_wavevector_of_this_cell": {"lower grain": 7.0, "upper grain": 7.0}, "change_in_the_resistance_on_every_other_k_point_percent": 0.6}, "PBEsol": {"specific_resistance_fOhm_m2": 4.35, "conductance_per_fOhm_m2": 0.1494, "perfect_crystal's_ballistic_conductance_per_fOhm_m2": {"lower grain": 0.429, "upper grain": 0.427}, "percent_of_channels_reflected": {"lower grain": 65.2, "upper grain": 65.0}, "percent_that_must_reflect_for_want_of_a_channel_at_the_same_wavevector_of_this_cell": {"lower grain": 7.0, "upper grain": 6.0}, "change_in_the_resistance_on_every_other_k_point_percent": 0.2}, "LAK": {"specific_resistance_fOhm_m2": 4.8, "conductance_per_fOhm_m2": 0.1376, "perfect_crystal's_ballistic_conductance_per_fOhm_m2": {"lower grain": 0.407, "upper grain": 0.403}, "percent_of_channels_reflected": {"lower grain": 66.2, "upper grain": 65.9}, "percent_that_must_reflect_for_want_of_a_channel_at_the_same_wavevector_of_this_cell": {"lower grain": 8.0, "upper grain": 7.0}, "change_in_the_resistance_on_every_other_k_point_percent": 1.3}}, "its_range_across_methods_as_percent_of_their_mean": 9.8, "resistivity_that_one_such_boundary_across_a_line_every_10_nm_would_add_uOhm_cm": {"r²SCAN": 45.0, "PBEsol": 43.5, "LAK": 48.0}, "the_clean_boundary": {"r²SCAN_energy_J_m2": 1.72, "specific_resistance_fOhm_m2": {"r²SCAN": 5.48, "PBEsol": 5.24, "LAK": 5.91}}, "added_resistance": {"fOhm_m2": {"r²SCAN": -0.98, "PBEsol": -0.89, "LAK": -1.11}, "as_percent_of_the_clean": {"r²SCAN": -17.8, "PBEsol": -16.9, "LAK": -18.7}, "agreement": "Every method has the resistance fall.", "fOhm_m2_on_every_other_k_point": {"r²SCAN": -0.69, "PBEsol": -0.69, "LAK": -0.73}}, "the_boundary": {"about": "In r²SCAN, against the perfect crystal with as many atoms, so that the excess volume and the changes in pairs include the change of composition. An atom is disturbed if its dozen or so nearest neighbours lie, as a root mean square, over 0.26 Å from their places on either side, where one of the wrong element counts as missing. A guest's neighbours reach to 1.25 times its shortest bond to another element, allowing for the atoms' sizes.", "the_guest_in_the_bulk": {"sort": "in an atom's place", "neighbours_A": [["Rh", 2.65], ["Rh", 2.65], ["Rh", 2.65], ["Rh", 2.65], ["Rh", 2.65], ["Rh", 2.65], ["Rh", 2.65], ["Rh", 2.66], ["Al", 2.91], ["Al", 2.91], ["Al", 2.91], ["Al", 2.91], ["Al", 2.91], ["Al", 2.91]], "Voronoi_volume_A3": 13.8, "Bader_charge_e": -0.42}, "host's_atoms_gained_by_each_repeat": -2, "with_the_guests": {"repeat's_area_A2": 133.1, "excess_volume_A3_per_A2": 0.39, "disturbed_atoms_per_nm2": 37.6, "thickness_of_their_layer_A": 6.6, "change_in_pairs_within_2.78_A_per_nm2": {"Al–Al": 4.5, "Al–Rh": -35.3, "Rh–Rh": 6.8}, "shortest_distances_A": {"Al–Al": {"here": 2.68, "in_the_bulk": 2.98}, "Al–Rh": {"here": 2.32, "in_the_bulk": 2.58}, "Rh–Rh": {"here": 2.52, "in_the_bulk": 2.98}}, "roomiest_hole's_distance_to_its_atoms_A": {"here": 2.17, "in_the_bulk": 1.67}}, "clean": {"repeat's_area_A2": 133.1, "excess_volume_A3_per_A2": 0.48, "disturbed_atoms_per_nm2": 36.1, "thickness_of_their_layer_A": 5.2, "change_in_pairs_within_2.78_A_per_nm2": {"Al–Al": 6.0, "Al–Rh": -31.6, "Rh–Rh": 3.8}, "shortest_distances_A": {"Al–Al": {"here": 2.55, "in_the_bulk": 2.98}, "Al–Rh": {"here": 2.31, "in_the_bulk": 2.58}, "Rh–Rh": {"here": 2.64, "in_the_bulk": 2.98}}, "roomiest_hole's_distance_to_its_atoms_A": {"here": 2.23, "in_the_bulk": 1.67}}}, "structure": {"repeat_in_the_plane_A": [[8.9356, 0.0, 0.0], [-2.9785, 14.8927, 0.0]], "lower_crystal": {"fills_the_heights_below_A": -0.149, "vectors_A": [[-2.9785, 0.0, 0.0], [0.0, -14.8927, 0.0], [0.0, -4.17, 0.5957]], "atoms_A": [["Rh", 8.936, -14.893, 0.0], ["Al", 7.446, -12.808, -0.298]]}, "atoms_between_A": [["Rh", 5.954, -0.001, -0.005], ["Rh", 0.0, 0.0, 0.0], ["Rh", 2.982, 0.001, 0.005], ["Al", 1.482, 12.808, 0.287], ["Al", 4.46, 12.809, 0.287], ["Al", -1.498, 12.81, 0.287], ["Rh", 5.95, 10.722, 0.597], ["Rh", 2.97, 10.724, 0.599], ["Rh", -0.007, 10.723, 0.607], ["Al", 4.469, 8.638, 0.911], ["Al", -1.487, 8.638, 0.913], ["Al", 1.49, 8.637, 0.915], ["Rh", 5.97, 6.557, 1.165], ["Rh", 2.987, 6.549, 1.172], ["Rh", 0.012, 6.546, 1.181], ["Al", 7.461, 4.454, 1.467], ["Al", 4.477, 4.457, 1.47], ["Al", 1.503, 4.453, 1.473], ["Rh", 5.952, 2.376, 1.784], ["Rh", 0.001, 2.384, 1.785], ["Rh", 2.979, 2.376, 1.794], ["Al", 7.417, 0.299, 2.092], ["Al", 1.48, 0.301, 2.102], ["Al", 4.452, 0.298, 2.108], ["Rh", 2.951, 13.094, 2.365], ["Rh", 5.936, 13.096, 2.368], ["Rh", -0.024, 13.096, 2.372], ["Al", 4.466, 11.005, 2.682], ["Al", -1.516, 11.01, 2.69], ["Al", 1.487, 11.005, 2.697], ["Rh", 2.99, 8.926, 2.974], ["Rh", 5.971, 8.941, 2.979], ["Rh", 0.01, 8.935, 2.992], ["Al", 4.487, 6.849, 3.253], ["Al", 7.495, 6.851, 3.261], ["Al", 1.516, 6.848, 3.276], ["Rh", 5.99, 4.751, 3.496], ["Rh", 2.999, 4.748, 3.518], ["Rh", 0.03, 4.744, 3.534], ["Al", 7.422, 2.654, 3.936], ["Al", 1.479, 2.661, 3.955], ["Al", 4.459, 2.653, 3.957], ["Rh", -0.046, 0.598, 4.113], ["Rh", 5.91, 0.581, 4.161], ["Rh", 2.946, 0.586, 4.175], ["Al", 4.397, 13.39, 4.437], ["Al", 1.414, 13.408, 4.473], ["Al", -1.536, 13.41, 4.479], ["Rh", 2.987, 11.267, 4.724], ["Rh", -0.046, 11.295, 4.735], ["Rh", 5.929, 11.304, 4.769], ["Al", 1.531, 9.188, 5.166], ["Al", 4.507, 9.227, 5.166], ["Al", -1.449, 9.222, 5.195], ["Rh", 6.025, 7.147, 5.249], ["Rh", 3.038, 7.134, 5.3], ["Rh", 0.07, 7.151, 5.338], ["Al", 4.571, 5.009, 5.534], ["Al", 7.524, 5.006, 5.557], ["Al", 1.549, 5.018, 5.602], ["Rh", 5.946, 2.909, 5.98], ["Rh", 2.969, 2.948, 5.985], ["Rh", -0.026, 2.923, 6.003], ["Al", 1.382, 0.929, 6.271], ["Al", 7.358, 0.909, 6.336], ["Rh", 5.797, 13.754, 6.393], ["Rh", 2.879, 13.669, 6.427], ["Al", 4.383, 0.934, 6.501], ["Rh", -0.15, 13.731, 6.579], ["Al", 1.448, 11.522, 6.64], ["Al", -1.562, 11.551, 6.873], ["Al", 4.513, 11.587, 7.063], ["Rh", 3.057, 9.465, 7.211], ["Rh", 6.031, 9.49, 7.243], ["Rh", 0.078, 9.501, 7.308], ["Al", 4.663, 7.342, 7.343], ["Rh", 6.12, 5.306, 7.45], ["Al", -1.402, 7.373, 7.452], ["Rh", 3.193, 5.249, 7.458], ["Rh", 0.116, 5.323, 7.553], ["Al", 1.693, 7.318, 7.632], ["Al", 1.041, 3.249, 8.621], ["Al", 4.098, 13.969, 8.623], ["Rh", 2.565, 11.973, 8.635], ["Rh", 8.534, 1.17, 8.643], ["Al", 5.963, 2.02, 8.72], ["Rh", -2.304, 13.177, 8.726], ["Al", 0.133, 12.556, 8.73], ["Rh", 1.561, 14.697, 8.795], ["Al", 2.086, 0.383, 8.848], ["Rh", 3.45, 2.585, 8.999], ["Rh", 7.42, 3.953, 9.369], ["Al", 4.784, 4.778, 9.444], ["Rh", 3.716, 7.508, 9.451], ["Al", -1.107, 8.994, 9.678], ["Rh", 2.155, 5.329, 9.753], ["Rh", 6.391, 6.862, 9.755], ["Al", -0.195, 6.118, 9.804], ["Al", 3.014, 9.996, 9.982], ["Rh", 1.232, 8.153, 10.018], ["Rh", 5.454, 9.495, 10.192], ["Rh", 0.519, 10.854, 10.415], ["Al", -1.989, 11.515, 10.432], ["Rh", 4.523, 12.32, 10.606], ["Al", 2.011, 13.03, 10.737], ["Al", 5.951, 14.419, 10.776], ["Rh", -0.478, 13.688, 10.852], ["Rh", 6.469, 0.249, 10.867], ["Al", 3.953, 0.94, 10.935], ["Rh", 1.45, 1.591, 11.064], ["Al", 7.933, 2.276, 11.079], ["Rh", 5.403, 2.986, 11.267], ["Al", 2.901, 3.649, 11.345], ["Al", 6.842, 5.083, 11.556], ["Rh", 0.375, 4.332, 11.611], ["Rh", 4.345, 5.784, 11.719], ["Al", 1.879, 6.507, 11.851], ["Al", 5.843, 7.859, 11.984], ["Rh", -0.626, 7.188, 11.998], ["Rh", 3.392, 8.547, 12.15], ["Al", 0.945, 9.225, 12.257], ["Rh", -1.515, 9.928, 12.355], ["Al", 4.938, 10.602, 12.382], ["Rh", 2.481, 11.32, 12.547], ["Al", -0.011, 11.977, 12.624], ["Rh", -2.488, 12.718, 12.756], ["Al", 3.967, 13.414, 12.772], ["Rh", 1.475, 14.127, 12.931], ["Al", -1.035, 14.825, 12.996], ["Rh", 8.401, 0.61, 13.079], ["Al", 5.92, 1.307, 13.146], ["Rh", 3.426, 1.994, 13.273], ["Al", 0.934, 2.677, 13.371], ["Rh", 7.36, 3.367, 13.495], ["Al", 4.897, 4.09, 13.536], ["Rh", 2.415, 4.764, 13.713], ["Al", -0.081, 5.463, 13.782], ["Rh", 6.376, 6.158, 13.905], ["Al", 3.907, 6.86, 13.985], ["Rh", 1.422, 7.545, 14.141], ["Al", -1.057, 8.249, 14.229], ["Rh", 5.421, 8.938, 14.319], ["Al", 2.947, 9.625, 14.391], ["Rh", 0.465, 10.327, 14.53], ["Al", -2.022, 11.018, 14.593], ["Rh", 4.439, 11.717, 14.706], ["Al", 1.959, 12.412, 14.777], ["Rh", -0.53, 13.114, 14.902], ["Al", 5.914, 13.806, 14.982], ["Rh", 3.436, 14.502, 15.075], ["Al", 3.928, 0.305, 15.175], ["Rh", 1.438, 0.999, 15.273], ["Al", 7.887, 1.694, 15.362], ["Rh", 5.4, 2.384, 15.453], ["Al", 2.928, 3.085, 15.548], ["Rh", 0.44, 3.773, 15.67], ["Al", 6.898, 4.471, 15.762], ["Rh", 4.426, 5.169, 15.868], ["Al", 1.94, 5.86, 15.978]], "upper_crystal": {"fills_the_heights_above_A": 16.027, "vectors_A": [[-8.9356, 0.0, 0.0], [2.9785, -14.8927, 0.0], [3.9714, 1.39, 0.1986]], "atoms_A": [["Rh", 4.422, 5.165, 15.879], ["Al", 1.94, 5.86, 15.978]]}}, "run_times": ["search for the boundary's low forms, on the learned potentials NEP89, PET-MAD-XS and PET-MAD, 5 runs: 7,585 to 7,670 s each on 32 vCPUs (AMD EPYC, Intel Xeon).", "anneals by molecular dynamics, and relaxations with a learned potential, and not DFT, 3 runs (314 to 322 atoms): 665 to 770 s each on one shared H100.", "r²SCAN relaxation of a form of the boundary, in our DFT code, 20 runs (314 to 322 atoms): 13 to 25 s each on one H100.", "r²SCAN relaxation of the guest in the perfect crystal, in our DFT code (144 atoms): 209 s on 16 vCPUs (Intel Xeon).", "r²SCAN single point of the perfect supercell, in our DFT code (144 atoms): 33 s on 16 vCPUs (AMD EPYC).", "r²SCAN single point of the guest in the perfect crystal, in our DFT code (144 atoms): 73 s on one H100.", "r²SCAN single point of the perfect supercell, in our DFT code (144 atoms): 93 s on one H100.", "PBEsol relaxation of the bulk, in our DFT code (2 atoms): 8 s on one H200.", "PBEsol single point of the guest in the perfect crystal, in our DFT code (144 atoms): 36 s on one H100.", "PBEsol single point of the perfect supercell, in our DFT code (144 atoms): 68 s on one H100.", "RPBE relaxation of the bulk, in our DFT code (2 atoms): 7 s on one H200.", "RPBE single point of the guest in the perfect crystal, in our DFT code (144 atoms): 42 s on one H100.", "RPBE single point of the perfect supercell, in our DFT code (144 atoms): 25 s on one H100.", "r²SCAN single point of the bicrystal with its guests, in our DFT code (314 atoms): 110 s on one H100.", "r²SCAN single points of the grains' perfect crystals, in our DFT code (2 atoms): 11 s on one H200.", "PBEsol single point of the bicrystal with its guests, in our DFT code (314 atoms): 68 s on one H100.", "PBEsol single points of the grains' perfect crystals, in our DFT code (2 atoms): 16 s on one H200.", "RPBE single point of the bicrystal with its guests, in our DFT code (314 atoms): 70 s on one H100.", "RPBE single points of the grains' perfect crystals, in our DFT code (2 atoms): 16 s on one H200.", "r²SCAN single point of the bicrystal, in our DFT code (318 atoms): 99 s on one H200.", "PBEsol single point of the bicrystal, in our DFT code (318 atoms): 61 s on one H200.", "RPBE single point of the bicrystal, in our DFT code (318 atoms): 66 s on one H100.", "r²SCAN transmission in our DFT code, 2 runs (460 to 462 atoms): 358 to 370 s each on one H100.", "PBEsol transmission in our DFT code, 2 runs (460 to 462 atoms): 302 to 309 s each on one H100.", "LAK transmission in our DFT code, 2 runs (460 to 462 atoms): 834 to 851 s each on one H100."]}